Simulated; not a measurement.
{"formula": "Ba2BiCu4O8", "space_group": "Cmmm", "property": "band gap", "method": {"name": "HSE06, without phonons or spin–orbit coupling", "program": "dft", "known_error": "In our tests HSE06 left no gap in two magnets that are measured to have one of about 1 eV or more."}, "notes": ["The calculation keeps the crystal's symmetry, so it could miss a gap that needs orbitals or charges to order, or atoms to pair.", "The remaining notes are on the crystal's structure and ground state.", "r²SCAN binds monovalent Cu in oxides too weakly against divalent Cu and the metal, by about 0.1 eV for each Cu atom in our test against measurement. So it makes Cu₂O unstable against CuO and Cu, though the real one is stable.", "Without a U, r²SCAN can turn an insulating oxide or halide with moments into a metal.", "r²SCAN can give a metal moments that are too large, or that the real one lacks, and can choose the wrong order."], "caution": "Some of these results are doubtful; see the notes after them.", "structure": {"cell": {"a": 3.878, "b": 27.329, "c": 3.907}, "sites": [["Ba", "4i", 0, 0.1364, 0], ["Bi", "2a", 0, 0, 0], ["Cu", "4j", 0, 0.2866, 0.5], ["Cu", "4j", 0, 0.4356, 0.5], ["O", "4i", 0, 0.4428, 0], ["O", "4j", 0, 0.0564, 0.5], ["O", "4j", 0, 0.2183, 0.5], ["O", "4j", 0, 0.353, 0.5]], "relaxed_in": "r²SCAN", "starting_structure": "a calculated one, made by putting other elements into a structure from the Materials Project or the Crystallography Open Database and relaxing it with the learned potential PET-OMat"}, "values": {"band_gap_eV": 0.0, "sizes_of_the_largest_moments_within_atomic_spheres_μB": {"Cu": 0.7}}, "ground_state": {"method": "r²SCAN", "program": "dft", "energy_above_hull_meV_per_atom": 31, "band_gap_eV": 0.0, "band_gap_with_spin_orbit_eV": 0.0, "magnetic_order": "antiferromagnetic"}, "notes_on_the_results": {"notes": ["HSE06's run for the gap ends with other moments than the ground state's: the moment on one Cu goes from 0.03 to 0.40 μB."]}, "run_times": {"this_property": ["HSE06 single point with band energies, 2 runs (30 atoms, 48 k-points, bands at 5 k-points, spin-polarised): 1.9 to 2.5 min each on 32 vCPUs (AMD EPYC).", "PBEsol+U single point, 2 runs (30 atoms, 9 k-points, spin-polarised): 14 to 15 s each on 4 vCPUs (AMD EPYC).", "PBEsol+U search for the lowest filling of the orbitals (30 atoms, 9 k-points, spin-polarised, light settings): 2.1 min on 4 vCPUs (AMD EPYC).", "Together these used 2.5 vCPU-hours."]}}